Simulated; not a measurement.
{"formula": "C6H6CuN2O4", "space_group": "C2/c", "property": "lattice thermal conductivity", "of": {"temperature_K": 600}, "method": {"name": "the phonons' Boltzmann equation with three-phonon, four-phonon and isotope scattering but none by spins, and wave-like tunnelling between branches, on forces from r²SCAN+rVV10", "program": "The DFT code, phono3py 4.13 and FourPhonon 1.3, with our own scripts for the force constants", "known_error": "In our tests near 300 K, some in PBEsol, crystals that were too anharmonic for this method or had imaginary modes came out at 0.3 to 4 times the measured value."}, "notes": ["The forces are those of the antiferromagnetic state that was calculated, at 0 K. Heat that the spins carry is left out, and so is their scattering of phonons. That scattering would lower the lattice's part, above all where the spins are disordered. In our test at 300 K, MnF₂, MnO and MnTe, and NiO and Fe₂O₃ with a U, came out at 0.7 to 1.4 times their measured conductivities, but Cr₂O₃ at 3.4 times.", "An element's sites are numbered in the order in which the structure lists them.", "Wavevectors q are in the reciprocal axes of the conventional cell.", "The remaining notes are on the crystal's structure and ground state.", "Another structure of this formula may hold other molecules, as an isomer does, and then isn't a form of the same compound.", "r²SCAN binds monovalent Cu in oxides too weakly against divalent Cu and the metal, by about 0.1 eV for each Cu atom in our test against measurement. So it makes Cu₂O unstable against CuO and Cu, though the real one is stable.", "Without a U, the gap in r²SCAN+rVV10 of a compound with moments on an open d shell can be several times too narrow.", "r²SCAN+rVV10 can choose the wrong magnetic order, or give one to a crystal that really has none."], "caution": "Some of these results are doubtful; see the notes after them.", "values": {"conductivity_W_per_m_K": null}, "structure": {"cell": {"a": 11.298, "b": 7.539, "c": 8.48, "beta": 94.38}, "sites": [["Cu", "4c", 0.25, 0.25, 0], ["C", "8f", 0.0012, 0.1749, 0.4744], ["C", "8f", 0.1038, 0.0744, 0.4708], ["C", "8f", 0.1631, 0.4703, 0.2478], ["O", "8f", 0.1427, 0.4875, 0.885], ["O", "8f", 0.2201, 0.3311, 0.2141], ["N", "8f", 0.102, 0.1002, 0.9965], ["H", "8f", 0.0031, 0.3166, 0.4551], ["H", "8f", 0.1308, 0.4441, 0.6484], ["H", "8f", 0.1873, 0.1351, 0.4471]], "relaxed_in": "r²SCAN+rVV10", "starting_structure": "a measured one from the Crystallography Open Database"}, "ground_state": {"method": "r²SCAN+rVV10", "program": "dft", "energy_above_hull_meV_per_atom": 255, "magnetic_order": "antiferromagnetic"}, "notes_on_the_results": {"notes": ["The conductivity isn't settled, since the calculation gives its phonons a mean width of 57.1% of their frequencies, counting none as over 100%, which is too wide for the method, whose limit is 8%. That width may be the method's error, since the crystal has stiff bonds, with phonons up to 3225 cm⁻¹, and where such bonds swing, as in a molecular ion, this method can overstate four-phonon scattering. Without four-phonon scattering, whose calculated rates are unsure once they are so high, the mean width would be 4.7%. The fitted force constants give no imaginary phonon.", "The solution itself came to 1.95 W/(m K), as a mean over directions. That and the figures below may be far off, and count as no values. In our tests, crystals that were too anharmonic mostly came out at 0.4 to 0.9 times their measured conductivities, but CuI at 4 times. The force constants were fitted to the forces in 36 randomly displaced supercells, with Born charges found by perturbation theory with PBEsol+U, on the crystal as relaxed in that, with a U of 7 eV on Cu.", "By direction, the solution came to 1.75 W/(m K) along a, 2.60 along b and 1.53 along c, and its principal values are 1.34, 1.90 and 2.60. The lowest lies 31° from the normal to a and b.", "The heat capacity is 2.91 MJ/(m³ K). In displacements as large as classical thermal motion's, the cubic forces are 19% of the harmonic ones. The strongest bonds set that figure, which says little of a loosely held atom. Over all the modes, most of which carry little heat, the phonons' widths are on average 57.1% of their frequencies, and would be 4.7% without four-phonon scattering. Four-phonon collisions make 76% of the scattering of those that carry the heat.", "Half of the heat is carried by phonons below 41 cm⁻¹, and nine tenths below 303, in a spectrum that reaches 3225 and whose widest gap runs from 1643 to 2994. Half is carried by free paths of over 1.2 nm, in modes that hold 0.46% of the heat capacity. Half is carried by phonons that are faster than 2.5 km/s, and half by those that live longer than 0.52 ps. These medians follow whichever modes still carry the heat, so more scattering can raise them.", "By frequency, in steps of 100 cm⁻¹ from zero, the shares of the heat are 83, 4, 3, 1, 2, 0 and 4%, with 4% above 700. By branch, counted from the lowest at each wavevector, the first 6 carry 27, 31, 16, 4, 2 and 2%, and the other 108 together 18%.", "These are the 8 modes with the largest shares of the heat on this mesh of 150 wavevectors, each with its number of equivalent wavevectors, its frequency, speed and lifetime, and their joint share: branch 3 at q = (0, 0, 1/5), ×2, 36 cm⁻¹, 4.3 km/s, 1.0 ps, 6.1%; branch 2 at q = (1/3, 1/5, 0), ×4, 31 cm⁻¹, 2.9 km/s, 0.84 ps, 4.8%; branch 2 at q = (1/3, 0, 1/5), ×2, 36 cm⁻¹, 3.4 km/s, 1.2 ps, 4.6%; branch 2 at q = (1/3, 0, 0), ×2, 32 cm⁻¹, 2.7 km/s, 1.1 ps, 3.4%; branch 1 at q = (0, 0, 1/5), ×2, 14 cm⁻¹, 1.8 km/s, 3.2 ps, 3.3%; branch 2 at q = (1/3, 0, −1/5), ×2, 41 cm⁻¹, 2.5 km/s, 1.4 ps, 3.1%; branch 1 at q = (1/3, 1/5, −1/5), ×4, 31 cm⁻¹, 3.7 km/s, 0.37 ps, 3.0%; branch 2 at q = (0, 1/5, 1/5), ×4, 35 cm⁻¹, 3.6 km/s, 0.37 ps, 3.0%. The modes nearest Γ also stand for the longer waves that the mesh misses, so their shares, and those of the lowest frequencies, depend on the mesh. The four-phonon rates are sampled at random, so the lifetime and share of a mode that is scattered mostly that way can be far off.", "It would be 26% higher without four-phonon scattering, the same with one isotope of each element, and the same by relaxation times, which treat every collision as resisting the flow. Tunnelling between modes gives 96% of it, or 1.9 W/(m K), which is left out of the shares of the heat above. In grains of 100 nm, whose walls scatter every phonon, it is 1.95 W/(m K), or 100% as much. That includes 1.9 W/(m K) of tunnelling, which was calculated again with the walls' scattering added to the modes' widths. Of the heat in those grains, tunnelling aside, half is carried below 41 cm⁻¹ and nine tenths below 338, and the lowest three branches carry 74%. With tunnelling, the conductivity within such a grain is 1.75 W/(m K) along a, 2.60 along b and 1.52 along c. Tunnelling isn't calculated again for the mean values without four-phonon scattering and with one isotope of each element, but is held at 1.9 W/(m K).", "By the fitted force constants, the lowest optical mode at Γ is 55 cm⁻¹, moving the atoms mostly along a, with 37% of its kinetic energy on Cu, 24% on C (12% on C2 and 11% on C1), 22% on O (14% on O2) and 14% on N; and the lowest mode of the waves that double the cell, at q = (1/2, 1/2, 1/2), is 32 cm⁻¹, with 34% of its kinetic energy on Cu, 27% on O (17% on O2), 24% on C (11% on C2) and 13% on N. Under 40 cm⁻¹ the fit can be off by tens of cm⁻¹, and can hide a weak instability. A mode can be low because its atoms are heavy, so these shares needn't show which atom is held most loosely.", "At 600 K its phonons are strongly damped. Heat then also shifts their frequencies, which is left out, and can change the value by a third or more. The widths and the four-phonon share may be too high, and the conductivity too low, since the crystal has stiff bonds, with phonons up to 3225 cm⁻¹, and where such bonds swing, as in a molecular ion, this method can overstate four-phonon scattering. Hydrogen's zero-point motion is large, and its effect on the force constants is left out. In our test, r²SCAN gave LiH 1.5 times its measured conductivity, and NaH 3 times a pressed pellet's.", "A separate calculation of its harmonic spectrum, by frozen waves, found no imaginary mode at its own wavevectors.", "The remaining notes are on the crystal's structure and ground state.", "Its volume ends 5% smaller than in the measured structure from which it began.", "Another structure of this formula, a measured one (COD 4308564) in space group C2/c too but with its atoms arranged differently, lies 10 meV per atom below the crystal."]}, "run_times": {"this_property": ["Drawing of randomly displaced supercells: 9 s on 4 vCPUs (Intel Xeon).", "r²SCAN+rVV10 single point, 40 runs (spin-polarised): from 37 s (228 atoms, 4 k-points) to 8.4 min (380 atoms, 2×2×2 k-mesh) on 16 vCPUs, summing to 99 min.", "PBEsol+U single point, 3 runs (76 atoms, spin-polarised): from 13 s (18 k-points) to 50 s (60 k-points) on 16 vCPUs (Intel Xeon), summing to 81 s.", "PBEsol+U search for the lowest filling of the orbitals (76 atoms, 6 k-points, spin-polarised, light settings): 90 s on 4 vCPUs (Intel Xeon).", "PBEsol+U relaxation, 2 runs (76 atoms, 18 k-points, spin-polarised): 29 s (2 steps) and 66 s (14 steps) on 16 vCPUs (Intel Xeon).", "PBEsol+U single point with band energies, 2 runs (76 atoms, 60 k-points, spin-polarised): 52 s (bands at 5 k-points) and 76 s (bands at 58 k-points) on 16 vCPUs (Intel Xeon).", "PBEsol+U DFPT permittivity and Born charges with their ground state (76 atoms, 24 k-points, further k-points of its own for the field's response, spin-polarised): 69 s on 16 vCPUs (AMD EPYC).", "phono3py and FourPhonon, phonon Boltzmann transport with three-phonon scattering and randomly sampled four-phonon processes, after a fit of force constants to given forces (38 atoms, 150 three-phonon q-points): 17 min on 16 vCPUs (AMD EPYC).", "Together these used 33 vCPU-hours."]}}